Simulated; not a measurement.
{"formula": "La2Mn3Cu9As7", "space_group": "P-6", "property": "Bader charges", "method": {"name": "r²SCAN, with Bader's analysis of the density", "program": "our DFT code", "known_error": "In our tests on over 100 crystals, our DFT code's and VASP's mean charges of an element differed by 0.01 e in the median, and by about 0.3 e at most, in perchlorates, where our DFT code's match a calculation with all the electrons."}, "notes": ["Sites are numbered by element in the order of the structure's list, and are given only where an element's atoms differ by 0.05 e or more.", "A Bader charge is not an oxidation state: in a salt it's usually smaller, and in an alloy it also counts how the atoms share the space.", "Our own script averages the atoms' charges, and gives any maximum of the density on a bond between two like atoms of a non-metal or metalloid to those atoms.", "Electrons between the atoms, as in an electride, count as an atom's unless the density has a maximum there.", "The remaining notes are on the crystal's structure and ground state.", "r²SCAN can give a metal moments that are too large, or that the real one lacks, and can choose the wrong order."], "caution": "The crystal's structure or ground state is in some doubt; see the notes after the results.", "structure": {"cell": {"a": 9.901, "c": 4.03}, "sites": [["La", "1a", 0, 0, 0], ["La", "1d", "1/3", "2/3", 0.5], ["Mn", "3j", 0.4479, 0.2138, 0], ["Cu", "3j", 0.0819, 0.6974, 0], ["Cu", "3k", 0.0276, 0.2783, 0.5], ["Cu", "3k", 0.508, 0.4574, 0.5], ["As", "1f", "2/3", "1/3", 0.5], ["As", "3j", 0.0806, 0.4441, 0], ["As", "3k", 0.2483, 0.2201, 0.5]], "relaxed_in": "r²SCAN", "starting_structure": "a measured one from the Crystallography Open Database"}, "values": {"mean_charges_e": {"La": 1.58, "Mn": 0.95, "Cu": 0.1, "As": -0.99}, "charges_of_unlike_sites_e": {"As1": -1.13, "As2": -0.96, "As3": -0.98}, "mean_basin_volumes_Å3": {"La": 20.9, "Mn": 12.4, "Cu": 13.0, "As": 20.9}}, "ground_state": {"method": "r²SCAN", "program": "our DFT code", "energy_above_hull_meV_per_atom": 24, "magnetic_order": "ferrimagnetic", "kind_of_order_is_decided_in_this_method": false}, "notes_on_the_results": {"notes": ["The remaining notes are on the crystal's structure and ground state.", "The magnetic order is undecided, since the lowest states are too close to rank with confidence.", "A non-collinear magnetic order, of which none was calculated, is likely to be lower.", "In its magnetic order, a distortion shifts atoms by up to 0.03 Å, which is averaged out in the structure that is given."]}, "run_times": {"this_property": ["Our DFT code, r²SCAN single point with Bader charges (21 atoms, 432 k-points, spin-polarised): 8.8 min on 16 vCPUs (AMD EPYC)."]}}